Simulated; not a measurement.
{"material": "Si/Si₀.₆₂₅Ge₀.₃₇₅ on Si(001)", "family": "junctions of silicon, germanium and tin", "design": {"substrate": "Si", "face": "001", "first": "Si", "second": "Si0.625Ge0.375"}, "junction": "Si/Si₀.₆₂₅Ge₀.₃₇₅ on Si(001)", "substrate": "Si", "face": "001", "method": "VASP. Each layer is strained to the substrate's lattice and relaxed in r²SCAN+rVV10. Its band edges are HSE06's, plus the shift that spin–orbit coupling gives the valence edge in r²SCAN. A superlattice of the two, relaxed in r²SCAN, lines them up. An alloy's conduction edge is the centre of its lowest unfolded valley. Its valence edge comes from the centre of its cell's three top levels, split again by the standard three-band formula, with its parents' calculated splitting under this strain and the cell's own strength of spin–orbit coupling.", "check_against_measurements": {"summary": "Against 19 measured junctions on (001), the barrier for holes missed by 0.10 eV on average, which passed narrowly. Most were measured by only one laboratory each, 17 have pure silicon as one side, and only three differ in tin, by up to 10%. The four barriers for electrons all join silicon to alloys with at most 35% germanium, so those in germanium-rich or tin alloys are unchecked, as are junctions of germanium with its tin alloys, the (110) face and the gaps.", "properties": {"barrier for holes": {"bar": "met", "least_change_taken_as_resolved": "0.2 eV"}, "barrier for electrons": {"bar": "missed, with only four measured junctions against the six needed, though those were 0.05 eV off on average", "least_change_taken_as_resolved": "0.2 eV"}}}, "limits": "The atoms are at rest and the interfaces abrupt. Each layer is taken as coherent and uniform, whether or not it could be grown so. This method's gaps are mostly too small, by up to about 0.3 eV in cubic III–V compounds, 0.5 in cubic II–VI ones and 0.9 in ZnO, so it can close a narrow gap that is really open. Against the centre of the top levels in cells of 256 atoms, in r²SCAN without spin–orbit coupling, an alloy's valence edge was mostly within 0.04 eV, but up to 0.12 too low in alloys of very unlike anions, whose highest, partly localised level lay up to 0.18 above it. The small cell also mixes the valleys, so the conduction edge can lie 0.3 eV above the cell's lowest level, and is then uncertain by about 0.1.", "definition": "A barrier is the step in energy that a carrier meets in passing from the first layer into the second, as the mean of the superlattice's two interfaces. For electrons it is the second layer's conduction edge less the first's, and for holes the first layer's valence edge less the second's.", "barriers_eV": {"HSE06": {"electrons": 0.125, "holes": -0.358}, "HSE06 with spin–orbit coupling": {"electrons": 0.125, "holes": -0.392}}, "alignment_as_calculated": "of type II, with electrons in the first layer and holes in the second, whose edges lie 0.73 eV apart, though its smaller barrier is near enough to zero for the method's error to change the type", "first_layer": {"material": "Si", "cell": "four atoms", "unstrained_a_by_Vegards_law_A": 5.432, "mean_strain_in_plane_percent": 0.0, "strain_along_growth_axis_percent": 0.0, "mean_tensile_stress_in_plane_GPa": 0.0, "mean_bond_lengths_A": {"Si–Si": 2.352}, "band_gap_eV": {"HSE06": 1.138, "HSE06 with spin–orbit coupling": 1.123}, "HSE06_valleys_above_conduction_edge_eV": {"Δ": [-0.0, -0.0, 0.0], "X": [0.15, 0.15, 0.15], "L": [1.1, 1.1, 1.1, 1.1], "Γ": [2.18]}, "r2SCAN_splitting_of_top_two_valence_bands_eV": 0.0, "structure_before_relaxing": {"cell_A": [[3.841, 0.0, 0.0], [0.0, 3.841, 0.0], [0.0, 0.0, 5.432]], "symbols": ["Si", "Si", "Si", "Si"], "positions_A": [[0.0, 0.0, 0.679], [1.92, 0.0, 2.037], [1.92, 1.92, 3.395], [0.0, 1.92, 4.753]]}, "structure_after_relaxing": {"cell_A": [[3.841, 0.0, 0.0], [0.0, 3.841, 0.0], [0.0, 0.0, 5.432]], "symbols": ["Si", "Si", "Si", "Si"], "positions_A": [[0.0, 0.0, 0.679], [1.92, 0.0, 2.037], [1.92, 1.92, 3.395], [0.0, 1.92, 4.753]]}}, "second_layer": {"material": "Si0.625Ge0.375", "cell": "one special quasirandom structure of 32 atoms", "unstrained_a_by_Vegards_law_A": 5.514, "mean_strain_in_plane_percent": -1.49, "strain_along_growth_axis_percent": 0.84, "mean_tensile_stress_in_plane_GPa": -2.4, "mean_bond_lengths_A": {"Ge–Ge": 2.42, "Si–Ge": 2.379, "Si–Si": 2.345}, "band_gap_eV": {"HSE06": 0.906, "HSE06 with spin–orbit coupling": 0.856}, "HSE06_valleys_above_conduction_edge_eV": {"Δ": [0.0, 0.0, 0.19], "X": [0.15, 0.13, 0.27], "L": [0.74, 0.75, 0.74, 0.75], "Γ": [2.08]}, "splitting_of_top_two_valence_bands_from_its_parents_under_this_strain_eV": 0.073, "small_cells_own_highest_level_above_the_valence_edge_eV": -0.003, "structure_before_relaxing": {"cell_A": [[7.682, 0.0, 0.0], [0.0, 7.682, 0.0], [0.0, 0.0, 11.184]], "symbols": ["Si", "Si", "Si", "Si", "Si", "Si", "Si", "Ge", "Si", "Si", "Si", "Si", "Si", "Si", "Ge", "Ge", "Ge", "Si", "Si", "Si", "Ge", "Si", "Ge", "Ge", "Ge", "Ge", "Ge", "Si", "Ge", "Ge", "Si", "Si"], "positions_A": [[0.0, 0.0, 0.699], [1.92, 0.0, 2.097], [1.92, 1.92, 3.495], [0.0, 1.92, 4.893], [0.0, 0.0, 6.291], [1.92, 0.0, 7.689], [1.92, 1.92, 9.087], [0.0, 1.92, 10.485], [0.0, 3.841, 0.699], [1.92, 3.841, 2.097], [1.92, 5.762, 3.495], [0.0, 5.762, 4.893], [0.0, 3.841, 6.291], [1.92, 3.841, 7.689], [1.92, 5.762, 9.087], [0.0, 5.762, 10.485], [3.841, 0.0, 0.699], [5.762, 0.0, 2.097], [5.762, 1.92, 3.495], [3.841, 1.92, 4.893], [3.841, 0.0, 6.291], [5.762, 0.0, 7.689], [5.762, 1.92, 9.087], [3.841, 1.92, 10.485], [3.841, 3.841, 0.699], [5.762, 3.841, 2.097], [5.762, 5.762, 3.495], [3.841, 5.762, 4.893], [3.841, 3.841, 6.291], [5.762, 3.841, 7.689], [5.762, 5.762, 9.087], [3.841, 5.762, 10.485]]}, "structure_after_relaxing": {"cell_A": [[7.682, 0.0, 0.0], [0.0, 7.682, 0.0], [0.0, 0.0, 11.121]], "symbols": ["Si", "Si", "Si", "Si", "Si", "Si", "Si", "Ge", "Si", "Si", "Si", "Si", "Si", "Si", "Ge", "Ge", "Ge", "Si", "Si", "Si", "Ge", "Si", "Ge", "Ge", "Ge", "Ge", "Ge", "Si", "Ge", "Ge", "Si", "Si"], "positions_A": [[0.009, 0.004, 0.747], [1.897, -0.006, 2.121], [1.91, 1.916, 3.475], [0.004, 1.912, 4.871], [0.007, -0.002, 6.251], [1.895, 0.022, 7.629], [1.903, 1.916, 8.988], [0.039, 1.915, 10.455], [0.029, 3.839, 0.722], [1.897, 3.848, 2.121], [1.906, 5.766, 3.481], [0.036, 5.767, 4.891], [0.026, 3.84, 6.225], [1.894, 3.817, 7.628], [1.93, 5.765, 9.01], [-0.017, 5.769, 10.461], [3.835, -0.021, 0.726], [5.787, 0.024, 2.102], [5.772, 1.896, 3.501], [3.838, 1.91, 4.82], [3.834, 0.003, 6.246], [5.786, -0.028, 7.626], [5.778, 1.896, 9.016], [3.804, 1.914, 10.397], [3.811, 3.865, 0.697], [5.786, 3.815, 2.1], [5.775, 5.787, 3.508], [3.806, 5.769, 4.841], [3.811, 3.836, 6.216], [5.786, 3.872, 7.624], [5.753, 5.787, 9.038], [3.857, 5.772, 10.404]]}}, "superlattice_before_relaxing": {"cell_A": [[7.682, 0.0, 0.0], [0.0, 7.682, 0.0], [0.0, 0.0, 32.977]], "symbols": ["Si", "Si", "Si", "Si", "Si", "Si", "Si", "Si", "Si", "Si", "Si", "Si", "Si", "Si", "Si", "Si", "Si", "Si", "Si", "Si", "Si", "Si", "Si", "Si", "Si", "Si", "Si", "Si", "Si", "Si", "Si", "Si", "Si", "Si", "Si", "Si", "Si", "Si", "Si", "Si", "Si", "Si", "Si", "Si", "Si", "Si", "Si", "Si", "Si", "Si", "Si", "Si", "Si", "Si", "Si", "Ge", "Si", "Si", "Si", "Si", "Si", "Si", "Ge", "Ge", "Ge", "Si", "Si", "Si", "Ge", "Si", "Ge", "Ge", "Ge", "Ge", "Ge", "Si", "Ge", "Ge", "Si", "Si", "Si", "Si", "Si", "Si", "Si", "Si", "Si", "Si", "Ge", "Si", "Si", "Si", "Ge", "Ge", "Ge", "Si"], "positions_A": [[0.0, 0.0, 0.679], [1.92, 0.0, 2.037], [1.92, 1.92, 3.395], [0.0, 1.92, 4.753], [0.0, 0.0, 6.111], [1.92, 0.0, 7.469], [1.92, 1.92, 8.827], [0.0, 1.92, 10.185], [0.0, 0.0, 11.543], [1.92, 0.0, 12.901], [1.92, 1.92, 14.259], [0.0, 1.92, 15.617], [0.0, 3.841, 0.679], [1.92, 3.841, 2.037], [1.92, 5.762, 3.395], [0.0, 5.762, 4.753], [0.0, 3.841, 6.111], [1.92, 3.841, 7.469], [1.92, 5.762, 8.827], [0.0, 5.762, 10.185], [0.0, 3.841, 11.543], [1.92, 3.841, 12.901], [1.92, 5.762, 14.259], [0.0, 5.762, 15.617], [3.841, 0.0, 0.679], [5.762, 0.0, 2.037], [5.762, 1.92, 3.395], [3.841, 1.92, 4.753], [3.841, 0.0, 6.111], [5.762, 0.0, 7.469], [5.762, 1.92, 8.827], [3.841, 1.92, 10.185], [3.841, 0.0, 11.543], [5.762, 0.0, 12.901], [5.762, 1.92, 14.259], [3.841, 1.92, 15.617], [3.841, 3.841, 0.679], [5.762, 3.841, 2.037], [5.762, 5.762, 3.395], [3.841, 5.762, 4.753], [3.841, 3.841, 6.111], [5.762, 3.841, 7.469], [5.762, 5.762, 8.827], [3.841, 5.762, 10.185], [3.841, 3.841, 11.543], [5.762, 3.841, 12.901], [5.762, 5.762, 14.259], [3.841, 5.762, 15.617], [0.009, 0.004, 17.043], [1.897, 7.676, 18.417], [1.91, 1.916, 19.771], [0.004, 1.912, 21.167], [0.007, 7.68, 22.547], [1.895, 0.022, 23.925], [1.903, 1.916, 25.284], [0.039, 1.915, 26.751], [0.029, 3.839, 17.018], [1.897, 3.848, 18.417], [1.906, 5.766, 19.777], [0.036, 5.767, 21.187], [0.026, 3.84, 22.521], [1.894, 3.817, 23.924], [1.93, 5.765, 25.306], [7.665, 5.769, 26.757], [3.835, 7.661, 17.022], [5.787, 0.024, 18.398], [5.772, 1.896, 19.797], [3.838, 1.91, 21.116], [3.834, 0.003, 22.542], [5.786, 7.654, 23.922], [5.778, 1.896, 25.312], [3.804, 1.914, 26.693], [3.811, 3.865, 16.993], [5.786, 3.815, 18.396], [5.775, 5.787, 19.804], [3.806, 5.769, 21.137], [3.811, 3.836, 22.512], [5.786, 3.872, 23.92], [5.753, 5.787, 25.334], [3.857, 5.772, 26.7], [0.009, 0.004, 28.164], [1.897, 7.676, 29.538], [1.91, 1.916, 30.892], [0.004, 1.912, 32.288], [0.029, 3.839, 28.139], [1.897, 3.848, 29.538], [1.906, 5.766, 30.898], [0.036, 5.767, 32.308], [3.835, 7.661, 28.143], [5.787, 0.024, 29.518], [5.772, 1.896, 30.918], [3.838, 1.91, 32.237], [3.811, 3.865, 28.114], [5.786, 3.815, 29.517], [5.775, 5.787, 30.925], [3.806, 5.769, 32.258]]}, "superlattice_after_relaxing": {"cell_A": [[7.682, 0.0, 0.0], [0.0, 7.682, 0.0], [0.0, 0.0, 32.977]], "symbols": ["Si", "Si", "Si", "Si", "Si", "Si", "Si", "Si", "Si", "Si", "Si", "Si", "Si", "Si", "Si", "Si", "Si", "Si", "Si", "Si", "Si", "Si", "Si", "Si", "Si", "Si", "Si", "Si", "Si", "Si", "Si", "Si", "Si", "Si", "Si", "Si", "Si", "Si", "Si", "Si", "Si", "Si", "Si", "Si", "Si", "Si", "Si", "Si", "Si", "Si", "Si", "Si", "Si", "Si", "Si", "Ge", "Si", "Si", "Si", "Si", "Si", "Si", "Ge", "Ge", "Ge", "Si", "Si", "Si", "Ge", "Si", "Ge", "Ge", "Ge", "Ge", "Ge", "Si", "Ge", "Ge", "Si", "Si", "Si", "Si", "Si", "Si", "Si", "Si", "Si", "Si", "Ge", "Si", "Si", "Si", "Ge", "Ge", "Ge", "Si"], "positions_A": [[0.01, 0.006, 0.68], [1.924, 0.006, 2.041], [1.922, 1.922, 3.399], [-0.002, 1.921, 4.749], [-0.001, -0.001, 6.107], [1.921, -0.0, 7.467], [1.922, 1.92, 8.827], [-0.0, 1.921, 10.185], [-0.002, -0.001, 11.541], [1.917, -0.001, 12.896], [1.913, 1.915, 14.254], [0.01, 1.918, 15.632], [0.005, 3.834, 0.673], [1.924, 3.834, 2.031], [1.922, 5.759, 3.388], [-0.001, 5.761, 4.746], [-0.001, 3.842, 6.108], [1.921, 3.841, 7.467], [1.922, 5.761, 8.827], [-0.001, 5.761, 10.183], [-0.0, 3.842, 11.544], [1.918, 3.843, 12.906], [1.912, 5.768, 14.262], [0.005, 5.765, 15.642], [3.831, 0.004, 0.671], [5.759, 0.001, 2.022], [5.76, 1.921, 3.385], [3.844, 1.921, 4.751], [3.842, -0.001, 6.108], [5.762, -0.001, 7.468], [5.761, 1.921, 8.826], [3.842, 1.921, 10.188], [3.844, -0.001, 11.547], [5.766, 0.0, 12.909], [5.769, 1.921, 14.272], [3.832, 1.916, 15.597], [3.836, 3.836, 0.663], [5.759, 3.84, 2.021], [5.761, 5.761, 3.384], [3.842, 5.761, 4.747], [3.843, 3.842, 6.109], [5.762, 3.841, 7.468], [5.761, 5.761, 8.826], [3.843, 5.761, 10.187], [3.842, 3.842, 11.55], [5.765, 3.841, 12.909], [5.771, 5.762, 14.271], [3.838, 5.768, 15.605], [0.003, 0.006, 17.006], [1.888, 7.685, 18.398], [1.904, 1.914, 19.768], [0.003, 1.912, 21.167], [0.007, 7.679, 22.544], [1.895, 0.022, 23.923], [1.902, 1.916, 25.285], [0.04, 1.914, 26.76], [0.029, 3.836, 16.987], [1.888, 3.838, 18.407], [1.903, 5.768, 19.758], [0.038, 5.768, 21.18], [0.028, 3.842, 22.517], [1.894, 3.817, 23.923], [1.93, 5.765, 25.307], [7.665, 5.77, 26.765], [3.839, 7.687, 17.016], [5.794, 0.023, 18.388], [5.777, 1.895, 19.789], [3.838, 1.91, 21.107], [3.833, 0.002, 22.536], [5.786, 7.653, 23.92], [5.779, 1.895, 25.314], [3.802, 1.913, 26.697], [3.81, 3.838, 16.993], [5.794, 3.815, 18.387], [5.777, 5.787, 19.797], [3.803, 5.769, 21.125], [3.809, 3.836, 22.506], [5.786, 3.874, 23.918], [5.754, 5.788, 25.336], [3.857, 5.772, 26.703], [0.01, 0.004, 28.18], [1.901, 7.673, 29.558], [1.919, 1.922, 30.906], [0.006, 1.916, 32.283], [0.029, 3.84, 28.151], [1.901, 3.851, 29.549], [1.914, 5.761, 30.924], [0.027, 5.764, 32.316], [3.833, 7.66, 28.151], [5.782, 0.025, 29.53], [5.762, 1.895, 30.933], [3.835, 1.916, 32.275], [3.811, 3.866, 28.119], [5.782, 3.813, 29.528], [5.768, 5.787, 30.936], [3.814, 5.765, 32.3]]}, "run_times": ["r²SCAN+rVV10 relaxation of a strained layer in VASP, 2 runs (4 to 32 atoms): 43 to 1,399 s each on 16 vCPUs (AMD EPYC, Intel Xeon).", "r²SCAN and HSE06 levels of a strained layer in VASP, 2 runs (4 to 32 atoms): 32 to 1,446 s each on 16 vCPUs (AMD EPYC, Intel Xeon).", "r²SCAN levels of a strained layer, without and with spin–orbit coupling, in VASP, 2 runs (4 to 32 atoms): 29 to 461 s each on 16 vCPUs (Intel Xeon).", "r²SCAN relaxation of the superlattice in VASP (96 atoms): 260 s on 60 vCPUs (AMD EPYC)."]}